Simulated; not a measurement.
{"material": "amorphous SiO₂/largely crystalline HfO₂ with an oxide layer of 75% Y and 25% B", "family": "dipole layers between amorphous silica and largely crystalline hafnia", "design": {"dopant": "Y", "codopant": "B", "share": 25}, "added_cations_1e14_per_cm2": {"B": 1.81, "Y": 5.44}, "method": "Learned potentials made this structure. NEP89 quenched the two films, and PET-MAD relaxed them, and then, with every mass set to 25 u, melted the middle of the stack at 5000 K, held it at 3200 K for 4.5 ps, cooled it to 1400 K in 9 ps and then to 100 K, and relaxed it. r²SCAN at 500 eV (PAW, Γ point, dipole correction) then relaxed it for up to 12 steps, towards 0.12 eV/Å. Atoms tagged 0 stayed where the potentials put them, and those tagged 2 moved as one body. The undoped stacks' and crystalline oxides' values were calculated beforehand in the DFT code, with the same PAW files. A threshold shift is the vacuum step of a blank, which is the same stack with a layer of HfO₂, less this stack's.", "check_against_measurements": "This method missed its check: for six elements, differences between mean shifts were 0.32 V off, where 0.25 was allowed and predicting no change gives 0.44. That supports a large change's direction, and not its size. The other quantities are unchecked. No measured shift was compared for B. Measured with Y alone, in other stacks: −0.14 V for 0.1 nm of its oxide, and −0.22 V for 0.7 nm (Zheng et al., IEEE Transactions on Electron Devices, 2022).", "limits": "There is no silicon channel, gate metal or fixed charge, and the layer was put at the interface by hand. The potentials have no explicit long-range electrostatics. PET-MAD's energies favour large dipoles more than r²SCAN's do, so it probably exaggerates differences between layers. The slab's free faces can set its gap. The melt's height is fixed by an assumed volume for each oxide, which the added thickness mostly repeats.", "note": "This is one small glass. Its step scatters from glass to glass by 0.6 to 1.2 V, depending on the layer, so only the mean of many is a prediction. A state's shares are as the DFT code divides it among the atoms, and another division would give other shares.", "zero_of_the_shifts": "The blank only adds HfO₂ to HfO₂, which should shift nothing, yet its vacuum step lies 0.26 ± 0.05 V from that of the stack with no layer, for an unknown cause. So the zero of these shifts is unsure by about that much, and those from the blank were mostly more negative than the measured ones.", "threshold_shift_of_all_cells_V": {"mean": -0.289, "standard_error": 0.069, "cells": 127, "mean_from_the_stack_with_no_layer": -0.021}, "r2SCAN": {"vacuum_step_hafnia_less_silica_eV": -0.149, "slab_gap_eV": 4.143, "highest_filled_state_shares": {"Si": 0.0, "O": 0.95, "Hf": 0.04, "Y": 0.01, "B": 0.0}, "lowest_empty_state_shares": {"Si": 0.25, "O": 0.7, "Hf": 0.02, "Y": 0.03, "B": 0.01}, "threshold_shift_V": -1.224, "largest_force_left_eV_per_angstrom": 0.888, "dopants": {"B": {"effective_coordination_number": 2.95, "oxygen_bond_angstrom": 1.376, "share_of_its_oxygens_on_Si": 0.5, "share_of_its_oxygens_on_Hf": 0.33}, "Y": {"effective_coordination_number": 4.71, "oxygen_bond_angstrom": 2.232, "share_of_its_oxygens_on_Si": 0.26, "share_of_its_oxygens_on_Hf": 0.65}}, "Si_O_Si_bridges": 44, "oxygens_on_one_Si": 8, "O_O_bonds": 0}, "structure_from_the_learned_potentials": {"cell_angstrom": [10.5, 10.5, 29.0], "elements": "Si Si Si O Si O Si O O O O Si Si Si Si O O Si O Si Si O O Si O Si O O Si O O Si O Si O Si Si O Si Si Si O O O O O O O O Si O O O O Si O O O O O O O O O O O O O O O O O O Hf Hf O O O O O O O O O Hf O O O O O O O O Hf O O O Hf O Hf O O Hf O Hf Hf Hf O O O Hf O O Hf Hf O O Hf O O Hf Hf O O O Hf Hf O O Hf Hf O Hf O O O O Hf Hf O O Hf O O O Y O O Y B O O O O O Y O O O O B Y Y Y", "tags": "10111100011101110101110110100110100001000111000001010100100100000101011121111211211122212221211122121122112222222211222211212111121121211212122111111111111111111111", "positions_angstrom": [[2.899, 6.182, 11.435], [4.583, 10.281, 6.139], [5.468, 8.377, 10.481], [2.465, 7.721, 11.866], [8.952, 0.902, 13.025], [8.222, 3.928, 10.115], [7.96, 3.932, 8.525], [3.571, 0.845, 5.381], [2.392, 4.998, 7.643], [4.42, 3.593, 18.174], [5.795, 7.009, 9.661], [7.645, 5.1, 13.728], [2.43, 1.911, 5.898], [2.446, 9.014, 10.8], [4.114, 2.451, 10.513], [3.222, 1.064, 10.067], [4.439, 0.126, 7.742], [1.642, 3.627, 11.558], [9.932, 1.533, 7.398], [9.053, 3.622, 11.47], [8.257, 9.778, 10.628], [5.368, 7.956, 12.096], [4.771, 2.489, 8.92], [1.615, 0.824, 12.941], [4.911, 2.338, 11.877], [3.667, 1.329, 8.544], [3.061, 6.271, 9.817], [2.744, 3.464, 5.47], [8.448, 7.494, 6.696], [0.05, 0.58, 12.95], [2.324, 10.163, 11.974], [3.612, 7.319, 6.426], [1.819, 5.165, 12.088], [7.721, 10.218, 5.958], [0.664, 5.128, 5.778], [2.115, 6.365, 8.475], [6.062, 6.389, 8.165], [3.975, 8.993, 10.177], [2.249, 4.91, 6.018], [8.604, 1.15, 8.251], [9.87, 1.815, 5.794], [2.892, 3.552, 10.522], [1.21, 8.947, 9.737], [9.263, 8.499, 10.38], [9.361, 3.34, 5.456], [0.924, 1.578, 5.329], [7.606, 2.42, 8.066], [9.434, 7.773, 7.974], [8.337, 8.736, 5.656], [10.369, 7.972, 9.3], [4.711, 6.505, 7.305], [6.925, 3.745, 14.204], [7.852, 10.403, 7.57], [6.699, 9.404, 10.264], [9.651, 4.77, 6.2], [9.295, 4.494, 7.773], [0.65, 6.54, 9.204], [6.132, 10.405, 5.612], [3.072, 6.178, 5.37], [8.355, 5.969, 14.865], [4.128, 8.732, 5.84], [7.008, 7.414, 7.39], [8.808, 6.131, 5.866], [6.715, 4.896, 8.154], [2.352, 7.602, 7.436], [1.897, 2.385, 12.587], [8.712, 0.802, 5.214], [5.298, 0.072, 14.618], [2.51, 1.845, 7.525], [8.808, 0.57, 9.761], [3.513, 2.989, 15.217], [0.127, 3.521, 11.03], [8.603, 1.685, 23.712], [8.546, 6.911, 19.586], [3.184, 6.69, 19.737], [0.038, 8.47, 16.183], [1.521, 7.142, 18.789], [8.573, 3.436, 21.758], [9.603, 6.511, 17.887], [2.011, 4.908, 19.785], [0.919, 8.671, 23.786], [1.933, 1.364, 19.675], [5.748, 10.375, 18.918], [7.052, 3.413, 17.885], [4.728, 5.174, 22.242], [8.607, 8.678, 23.722], [8.57, 10.425, 21.766], [7.057, 8.439, 19.805], [5.848, 3.427, 21.946], [3.358, 1.678, 23.724], [8.576, 6.936, 21.756], [4.464, 1.783, 20.125], [0.603, 6.93, 21.956], [2.926, 3.132, 19.595], [1.805, 5.793, 16.609], [9.855, 5.197, 20.113], [3.359, 8.669, 23.712], [7.317, 6.927, 23.338], [9.698, 3.572, 17.999], [9.983, 5.182, 22.243], [6.35, 1.193, 16.388], [7.361, 5.209, 19.731], [7.312, 3.431, 23.338], [3.324, 6.907, 21.764], [5.728, 8.423, 18.265], [3.475, 0.018, 19.452], [9.983, 8.677, 22.255], [3.318, 10.43, 21.767], [3.319, 3.418, 21.758], [3.357, 5.165, 23.718], [9.984, 1.679, 22.25], [0.916, 1.68, 23.78], [0.914, 5.179, 23.776], [7.315, 10.429, 23.346], [1.73, 7.918, 16.876], [3.894, 1.033, 17.702], [0.596, 3.429, 21.96], [2.068, 10.425, 23.356], [6.168, 8.675, 23.77], [0.597, 10.426, 21.972], [8.472, 3.42, 19.599], [3.39, 4.48, 16.485], [6.162, 5.178, 23.767], [2.148, 9.645, 18.093], [8.604, 5.186, 23.709], [5.877, 5.179, 18.282], [5.7, 1.888, 18.295], [4.389, 6.882, 18.118], [7.065, 6.941, 17.823], [2.067, 6.921, 23.349], [7.745, 10.41, 19.855], [9.619, 8.815, 20.043], [4.727, 1.679, 22.248], [9.627, 1.62, 20.151], [6.165, 1.684, 23.771], [7.074, 1.846, 19.854], [4.186, 8.608, 20.002], [4.735, 8.673, 22.245], [0.566, 5.088, 18.296], [5.842, 10.428, 21.962], [8.52, 0.152, 18.067], [2.067, 3.425, 23.347], [5.849, 6.923, 21.947], [4.635, 5.228, 20.095], [8.265, 10.164, 12.193], [0.182, 0.107, 18.821], [6.251, 9.235, 16.407], [2.39, 0.449, 14.305], [2.244, 1.384, 16.375], [5.983, 10.463, 15.823], [1.98, 3.404, 17.677], [6.534, 6.097, 12.999], [8.754, 4.784, 12.542], [3.117, 8.27, 15.499], [4.323, 5.822, 12.152], [5.35, 2.372, 14.064], [8.625, 2.218, 12.13], [8.453, 1.055, 14.519], [5.192, 5.179, 16.352], [0.223, 1.132, 16.859], [5.444, 6.564, 12.423], [8.72, 1.828, 16.556], [8.615, 7.52, 16.225], [3.735, 9.193, 13.832]]}, "structure_after_r2SCAN": {"cell_angstrom": [10.5, 10.5, 29.0], "elements": "Si Si Si O Si O Si O O O O Si Si Si Si O O Si O Si Si O O Si O Si O O Si O O Si O Si O Si Si O Si Si Si O O O O O O O O Si O O O O Si O O O O O O O O O O O O O O O O O O Hf Hf O O O O O O O O O Hf O O O O O O O O Hf O O O Hf O Hf O O Hf O Hf Hf Hf O O O Hf O O Hf Hf O O Hf O O Hf Hf O O O Hf Hf O O Hf Hf O Hf O O O O Hf Hf O O Hf O O O Y O O Y B O O O O O Y O O O O B Y Y Y", "tags": "10111100011101110101110110100110100001000111000001010100100100000101011121111211211122212221211122121122112222222211222211212111121121211212122111111111111111111111", "positions_angstrom": [[2.818, 6.199, 11.419], [4.583, 10.281, 6.139], [5.48, 8.348, 10.462], [2.365, 7.72, 11.812], [8.939, 0.899, 12.909], [8.162, 3.951, 10.11], [7.96, 3.932, 8.525], [3.571, 0.845, 5.381], [2.392, 4.998, 7.643], [4.374, 4.11, 17.551], [5.784, 6.976, 9.654], [7.86, 5.349, 13.539], [2.43, 1.911, 5.898], [2.419, 8.99, 10.766], [4.108, 2.562, 10.467], [3.242, 1.124, 10.082], [4.439, 0.126, 7.742], [1.599, 3.654, 11.407], [9.932, 1.533, 7.398], [9.112, 3.677, 11.385], [8.243, 9.752, 10.571], [5.461, 7.879, 12.063], [4.771, 2.489, 8.92], [1.566, 0.836, 12.799], [4.956, 2.639, 11.785], [3.667, 1.329, 8.544], [3.059, 6.291, 9.805], [2.744, 3.464, 5.47], [8.448, 7.494, 6.696], [0.015, 0.528, 12.765], [2.309, 10.18, 11.87], [3.612, 7.319, 6.426], [1.747, 5.157, 12.029], [7.721, 10.218, 5.958], [0.664, 5.128, 5.778], [2.115, 6.365, 8.475], [6.062, 6.389, 8.165], [3.983, 8.974, 10.209], [2.249, 4.91, 6.018], [8.604, 1.15, 8.251], [9.87, 1.815, 5.794], [2.856, 3.621, 10.388], [1.206, 8.945, 9.667], [9.257, 8.474, 10.368], [9.361, 3.34, 5.456], [0.924, 1.578, 5.329], [7.606, 2.42, 8.066], [9.434, 7.773, 7.974], [8.337, 8.736, 5.656], [10.371, 7.959, 9.294], [4.711, 6.505, 7.305], [7.45, 3.975, 14.286], [7.852, 10.403, 7.57], [6.69, 9.379, 10.188], [9.651, 4.77, 6.2], [9.295, 4.494, 7.773], [0.642, 6.522, 9.191], [6.132, 10.405, 5.612], [3.072, 6.178, 5.37], [8.332, 6.651, 14.353], [4.128, 8.732, 5.84], [7.008, 7.414, 7.39], [8.808, 6.131, 5.866], [6.715, 4.896, 8.154], [2.352, 7.602, 7.436], [1.786, 2.394, 12.4], [8.712, 0.802, 5.214], [5.376, 0.687, 14.06], [2.51, 1.845, 7.525], [8.829, 0.547, 9.738], [3.412, 3.484, 14.694], [0.122, 3.561, 10.779], [8.509, 2.216, 23.106], [8.458, 7.442, 18.971], [3.123, 7.182, 19.14], [0.083, 9.028, 15.459], [1.483, 7.702, 18.183], [8.479, 3.966, 21.151], [9.554, 7.147, 17.282], [1.894, 5.468, 19.205], [0.824, 9.202, 23.179], [1.898, 1.946, 18.997], [5.69, 10.865, 18.339], [7.012, 3.904, 17.339], [4.633, 5.704, 21.636], [8.512, 9.208, 23.115], [8.476, 10.955, 21.159], [6.928, 8.9, 19.184], [5.753, 3.957, 21.339], [3.263, 2.208, 23.118], [8.482, 7.466, 21.15], [4.396, 2.319, 19.524], [0.509, 7.46, 21.35], [2.891, 3.736, 19.017], [1.721, 6.351, 15.993], [9.755, 5.754, 19.499], [3.264, 9.199, 23.106], [7.223, 7.457, 22.732], [9.624, 4.169, 17.402], [9.889, 5.712, 21.637], [6.312, 1.778, 15.858], [7.259, 5.746, 19.107], [7.217, 3.961, 22.732], [3.23, 7.437, 21.158], [5.623, 8.915, 17.633], [3.4, 0.55, 18.841], [9.889, 9.207, 21.648], [3.223, 10.961, 21.161], [3.224, 3.948, 21.152], [3.262, 5.695, 23.112], [9.89, 2.209, 21.644], [0.822, 2.21, 23.174], [0.82, 5.71, 23.17], [7.22, 10.959, 22.74], [1.696, 8.465, 16.312], [3.899, 1.493, 17.101], [0.501, 3.959, 21.353], [1.974, 10.955, 22.749], [6.074, 9.205, 23.163], [0.502, 10.957, 21.366], [8.414, 3.945, 19.019], [3.311, 5.031, 15.892], [6.068, 5.708, 23.161], [2.035, 10.218, 17.503], [8.51, 5.716, 23.102], [5.853, 5.68, 17.629], [5.654, 2.401, 17.779], [4.366, 7.27, 17.52], [6.988, 7.472, 17.158], [1.972, 7.451, 22.742], [7.646, 10.863, 19.262], [9.493, 9.353, 19.443], [4.632, 2.209, 21.641], [9.601, 2.215, 19.544], [6.07, 2.214, 23.165], [7.032, 2.332, 19.302], [4.085, 9.108, 19.329], [4.64, 9.203, 21.639], [0.478, 5.658, 17.69], [5.748, 10.958, 21.355], [8.446, 0.638, 17.503], [1.973, 3.955, 22.74], [5.755, 7.454, 21.341], [4.504, 5.662, 19.5], [8.194, 10.176, 12.114], [0.092, 0.678, 18.266], [6.25, 9.79, 15.806], [2.382, 0.596, 14.149], [2.162, 1.944, 15.948], [6.037, 11.042, 15.266], [1.93, 4.001, 17.1], [6.479, 5.752, 12.673], [8.972, 4.916, 12.399], [3.394, 8.636, 15.264], [4.224, 5.845, 12.154], [5.45, 3.047, 13.918], [8.696, 2.294, 12.096], [8.428, 0.956, 14.392], [5.199, 5.512, 15.622], [0.136, 1.72, 16.333], [5.428, 6.474, 12.313], [8.648, 2.441, 16.016], [8.603, 8.288, 15.639], [3.983, 9.582, 13.625]]}, "run_times": ["melt and quench of 2 cells with the learned potential PET-MAD, 64 runs (164 atoms): 1,966 to 5,581 s each on 4 vCPUs (AMD EPYC, Intel Xeon).", "r²SCAN relaxation, 127 runs (164 atoms): 121 to 955 s each on 16 vCPUs (AMD EPYC, Intel Xeon).", "HSE06 single point, 4 runs (164 atoms): 541 to 671 s each on 16 vCPUs (AMD EPYC)."]}